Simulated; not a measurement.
{"formula": "Zn2V3O8", "space_group": "R-3m", "property": "magnetic ordering temperature, exchange couplings and magnons", "method": {"name": "r²SCAN+U (U = 1 eV on V) fit to collinear orders' energies, with a classical Monte Carlo", "program": "The DFT code and UppASD 6.0.2", "known_error": "On oxides and fluorides with a U it was mostly too low, and came within a quarter of the measured ordering temperature for 7 of 9 in our first test but only 1 of 11 in a second, where it gave 0.1 to 2 times the measured one, and it was far too high for a ferromagnetic iodide."}, "notes": ["The couplings are from the energies of collinear orders, with the relaxed crystal held. 14 runs were made, in cells of up to 26 atoms. The k-meshes have 32 to 64 points.", "The magnons are from linear spin-wave theory without anisotropy.", "The Curie–Weiss temperature is much rougher than an ordering temperature, and can have the wrong sign where couplings compete.", "A coupling's neighbours are the number of such pairs that an atom of its first site has, on average.", "With the same couplings, quantum spins S would have mean-field and Curie–Weiss temperatures (S + 1)/S times as large as these classical ones.", "With a U the couplings and magnons may still be too strong. Classical spins order too low, which can hide that in the temperature.", "The remaining notes are on the crystal's structure and ground state.", "r²SCAN+U can choose the wrong magnetic order, or give one to a crystal that really has none.", "A U can give moments to a compound with one d electron that really has none, as it does the metal SrVO₃, and VO₂, whose ions really pair."], "caution": "The crystal's structure or ground state is in some doubt; see the notes after the results.", "values": {"neel_temperature_K": 48, "mean_field_temperature_K": 87, "curie_weiss_temperature_K": 81, "model_keeps_the_order": true, "magnon_bandwidth_meV": 69, "fastest_magnon_speed_km_per_s": 2.6, "slowest_magnon_speed_km_per_s": 1.1, "mean_spins_with_what_they_induce_μB": {"V": 1.0}, "chief_couplings": [{"pair": "V–V", "distance_Å": 2.93, "neighbours": 4, "spins": "parallel", "J_meV": 5.43}, {"pair": "V–V", "distance_Å": 5.07, "neighbours": 4, "spins": "parallel", "J_meV": 0.18}, {"pair": "V–V", "distance_Å": 5.84, "neighbours": 8, "spins": "half opposed", "J_meV": -0.19}, {"pair": "V–V", "distance_Å": 5.84, "neighbours": 2, "spins": "parallel", "J_meV": 0.05}, {"pair": "V–V", "distance_Å": 5.84, "neighbours": 2, "spins": "opposed", "J_meV": -0.02}]}, "structure": {"cell": {"a": 5.85, "c": 14.28}, "sites": [["Zn", "6c", 0, 0, 0.3809], ["V", "9d", 0.5, 0, 0.5], ["O", "6c", 0, 0, 0.2434], ["O", "18h", 0.1561, 0.8439, 0.0989]], "relaxed_in": "r²SCAN+U (U = 1 eV on V)", "starting_structure": "a calculated one from the Alexandria database"}, "ground_state": {"method": "r²SCAN+U", "program": "dft", "energy_above_hull_meV_per_atom": 68, "magnetic_order": "antiferromagnetic"}, "notes_on_the_results": {"notes": ["They are fitted to E = −Σ J e·e over pairs of unit vectors, so a positive J favours parallel spins. There are 7 couplings, out to 5.9 Å, which take in those of longer bonds. Of the couplings, 1 is too small to tell from none, and taken as none. The fit misses the energies by 0.01 meV per spin, where those energies span 16 meV per spin.", "All of one atom's couplings add up to: V +22.5 meV. In such a sum each counts as positive where it favours this order. In the model, parallel spins lie 0.74 meV per spin above this order, with the structure held.", "In the model this order is stable against every small turn, so no spiral, canting or other order lies lower.", "The remaining notes are on the crystal's structure and ground state.", "Another structure of this formula, one from the Materials Project in space group P31c, lies 40 meV per atom below the crystal."]}, "run_times": {"this_property": ["r²SCAN+U single point, 8 runs (spin-polarised): from 10 s (13 atoms, 4×4×4 k-mesh) to 28 s (26 atoms, 32 k-points) on 4 vCPUs (AMD EPYC), summing to 2.6 min.", "r²SCAN+U single point, 6 runs (26 atoms, spin-polarised): from 11 s to 15 s (both of those: 36 k-points) on 16 vCPUs (AMD EPYC), summing to 77 s.", "UppASD, classical Heisenberg Monte Carlo temperature scan with the model's ground state and spin waves (6 spins and 60 couplings per cell, supercells of some thousands of spins): 45 s on 16 vCPUs (AMD EPYC).", "Together these used 43 vCPU-minutes."]}}